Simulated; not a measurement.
{"formula": "RbTl2PaF8", "space_group": "I-4m2", "property": "Bader charges", "method": {"name": "r²SCAN, with Bader's analysis of the density", "program": "our DFT code", "known_error": "In our tests on over 100 crystals, our DFT code's and VASP's mean charges of an element differed by 0.01 e in the median, and by about 0.3 e at most, in perchlorates, where our DFT code's match a calculation with all the electrons."}, "notes": ["A Bader charge is not an oxidation state: in a salt it's usually smaller, and in an alloy it also counts how the atoms share the space.", "Our own script averages the atoms' charges, and gives any maximum of the density on a bond between two like atoms of a non-metal or metalloid to those atoms.", "The values leave out spin–orbit coupling.", "The remaining notes are on the crystal's structure and ground state.", "Few compounds of Pa have been made, so a missing competing phase is likelier than usual.", "Where empty 5f levels set the gap, that in r²SCAN can be far narrower than a hybrid functional's, and we haven't tested it against measurement.", "With spin–orbit coupling a gap in r²SCAN is usually too narrow, so it needn't be nearer the real one than the gap without."], "structure": {"cell": {"a": 6.168, "c": 12.21}, "sites": [["Rb", "2a", 0, 0, 0], ["Tl", "2b", 0, 0, 0.5], ["Tl", "2c", 0, 0.5, 0.25], ["Pa", "2d", 0, 0.5, 0.75], ["F", "16j", 0.2075, 0.2925, 0.855]], "relaxed_in": "r²SCAN", "starting_structure": "a calculated one from the Alexandria database"}, "values": {"mean_charges_e": {"Rb": 0.92, "Tl": 0.91, "Pa": 3.28, "F": -0.75}, "mean_basin_volumes_Å3": {"Rb": 25.2, "Tl": 29.8, "Pa": 14.9, "F": 15.4}}, "ground_state": {"method": "r²SCAN", "program": "our DFT code", "energy_above_hull_meV_per_atom": 5, "magnetic_order": "none"}, "notes_on_the_results": {"notes": ["The basins leave out 4% of the cell, where the density is under 0.001 electrons per bohr³."]}, "run_times": {"this_property": ["Our DFT code, r²SCAN single point with Bader charges (12 atoms, 200 k-points): 39 s on 4 vCPUs (Intel Xeon)."]}}